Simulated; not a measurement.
{"step": "CH3OH* → CH2OH* + H*", "face": "Al₃Ti(110)", "about": "Part of a network of reactions for the thermal atomic layer deposition of Al3Ti on itself. The slab was cut from the crystal at rev-vdW-DF2's lattice (a = 3.833, c = 8.610 Å), and is 8.1 Å thick, with its lowest 57% of atoms held and Al outermost. In rev-vdW-DF2 it had the lowest surface energy of 23 endings of 9 low-index faces that aren't polar, each in its smallest cell, at chemical potentials midway between those of the film's equilibria with its two neighbouring solids. In rev-vdW-DF2's tests of this slab with Cl, CO and an adatom, a finer k-mesh than the energies' moved an energy of adsorption by up to 0.03 eV (1.9%), a wider cell (where the site was the same) by 0.007 eV (0.5%), and more held layers by 0.07 eV (4.5%), where the percentages are of those energies' mean size.", "method": "Plane-wave PAW DFT in our DFT code. rev-vdW-DF2 made the structures and vibrations, from starts that learned potentials proposed, and r²SCAN+rVV10, optB88-vdW and RPBE are single points on those structures. optB88-vdW is close kin to rev-vdW-DF2, so their agreement shows little, and RPBE has no dispersion, so it binds large fragments too weakly. A star marks what is adsorbed. Each fragment is alone in its cell on a clean face, where a film that grows is crowded and rough. Energies are electronic, with no zero-point energy unless they say so. The slab is Al66Ti18, with its lowest 48 atoms held, in a cell of 1.40 nm² by 25 Å, with a dipole correction. Its k-mesh is 2×2 shifted for structures and 3×3 shifted for energies, which are extrapolated from a Gaussian smearing of 0.2 eV. Each energy had a search for lower electronic states. rev-vdW-DF2's also tested for a magnet, and the other methods have spin only where it found one. Wavenumbers are with the slab held still, so by the reduced mass the stretch of a bond to one of its atoms is too low, by up to about half where that atom is much the lighter. Reactants and products are each at their lowest found, and apart, from runs that aren't among those timed here. Free molecules and solids were relaxed in rev-vdW-DF2 too, in cells and meshes of their own, and each method has one cutoff for them and the slab. Atoms count as bonded within 1.22 times the sum of their covalent radii plus 0.1 Å, and hollows of different stacking aren't told apart.", "search": "The learned potential PET-MAD began 18 scans and 40 guesses with the bonds half made, and refined the lowest, which it also tried at 24 other places. Another learned potential climbed from 32 copies of the lowest tops. DFT tried 3 of the lowest paths, and a lower one may exist. Moves between sites and conformers are taken to be faster than the step. One calculator jumped between all these structures, which is the likely cause of any warning on its trajectory's energy.", "known_errors": ["Against 15 barriers of small molecules on Ru, Rh, Ir and NiAl, derived from measurements (three are those of functionals that match molecular beams, one of them RPBE), the mean absolute error was 0.41 eV (46% of the mean size) in rev-vdW-DF2, 0.50 (55%) in r²SCAN+rVV10, 0.35 (39%) in optB88-vdW and 0.16 (18%) in RPBE. On average rev-vdW-DF2 put the 7 from the gas 0.56 eV (77%) too low, the 5 splittings on the surface 0.29 eV (31%) too low and the 3 recombinations 0.28 eV (22%) too high. In rev-vdW-DF2, 29 differences between them of over 0.2 eV (0.87 on average) were 58% off, and 86% had the right sign. So rev-vdW-DF2 missed our pass mark (0.2 eV and 25%, with differences under 50% off and 85% right in sign). RPBE met it. Trends between faces are barely tested. No measured case had a halogen, a precursor or a large ligand, or was on Mo or a silicide.", "A random 162 steps were searched again on PET-MAD alone, about three times as hard and from another seed. In rev-vdW-DF2 its top was over 0.1 eV lower (about 14% of a typical barrier) in 24, and that much higher in 11. Only 10 of the lower ones were converged saddles that lead to the products, and those were at most 0.5 eV lower.", "As a test of the program alone, VASP made r²SCAN+rVV10 single points on the same structures for 1099 steps of smaller fragments without spin. Its barriers differed from our DFT code's by a mean 0.004 eV (0.6% of their mean size), and by at most 0.03."], "outcome": "The top is a saddle that was converged on DFT's forces, with a negative curvature along its mode. DFT relaxations from its two sides gave the structures before and after it. Those could stop at 0.05 eV/Å, so either may be a shelf and no true minimum.", "top_above_the_reactants_eV": {"rev-vdW-DF2": 1.69, "r²SCAN+rVV10": 1.74, "optB88-vdW": 1.73, "RPBE": 1.82, "range": "0.13 eV, 7% of their mean size (0.05 eV without RPBE)"}, "top_above_the_free_molecule_eV": {"rev-vdW-DF2": 1.0, "r²SCAN+rVV10": 0.96, "optB88-vdW": 1.02, "RPBE": 1.57, "range": "0.61 eV, 54% of their mean size (0.06 eV without RPBE)", "signs": "agree"}, "reaction_energy_eV": {"rev-vdW-DF2": 0.35, "r²SCAN+rVV10": 0.36, "optB88-vdW": 0.32, "RPBE": 0.54, "range": "0.22 eV, 56% of their mean size (0.04 eV without RPBE)", "signs": "agree"}, "rates": {"about": "By transition-state theory, at kT/h over the highest in free energy of the top and the two sides, with no tunnelling, diffusion or count of equivalent paths. Where two fragments meet, a constant is per site, and is to be multiplied by both coverages. The adsorbate's atoms vibrate harmonically on a rigid slab, with imaginary modes and those under 50 cm⁻¹ raised to that, which understates the entropy of what is loosely bound.", "°C": [200, 300, 400], "forward": {"rev-vdW-DF2_zero_point_change_to_the_top_eV": -0.17, "rev-vdW-DF2_prefactor_over_the_top_at_300_°C_per_s": "1.2e+12", "log10_rate_constant_per_s": {"rev-vdW-DF2": [-4.1, -1.3, 0.8], "r²SCAN+rVV10": [-4.6, -1.7, 0.4], "optB88-vdW": [-4.6, -1.6, 0.4], "RPBE": [-5.5, -2.4, -0.2], "range": [1.4, 1.1, 1.0], "range_without_RPBE": [0.5, 0.4, 0.4]}}, "backward": {"rev-vdW-DF2_zero_point_change_to_the_top_eV": -0.03, "rev-vdW-DF2_prefactor_over_the_top_at_300_°C_per_s": "1.6e+13", "log10_rate_constant_per_s": {"rev-vdW-DF2": [-0.9, 1.6, 3.4], "r²SCAN+rVV10": [-1.3, 1.3, 3.1], "optB88-vdW": [-1.6, 1.0, 2.9], "RPBE": [-0.2, 2.2, 3.9], "range": [1.4, 1.2, 1.0], "range_without_RPBE": [0.7, 0.6, 0.5]}}, "from_the_gas": {"about": "Of an ideal gas that is trapped at every collision, and then either leaves or takes this step, on 15 sites a nm².", "collisions_per_site_and_s_at_10_Pa": [14000.0, 13000.0, 12000.0], "log10_chance_per_collision": {"rev-vdW-DF2": [-13.4, -11.6, -10.4], "r²SCAN+rVV10": [-13.0, -11.3, -10.1], "optB88-vdW": [-13.7, -11.8, -10.5], "RPBE": [-19.5, -16.7, -14.7], "range": [6.5, 5.4, 4.6], "range_without_RPBE": [0.7, 0.5, 0.4]}}}, "in_rev-vdW-DF2": {"apart": {"CH3OH*": "O to 1 Al", "CH2OH*": "C to 1 Al; O to 1 Al", "H*": "H to 2 Al and 1 Ti"}, "along_the_path": {"before": {"eV_against_the_top_on_the_structures_mesh": -1.68, "parting_C1–H2_Å": 1.1, "bonded": "O to 1 Al"}, "top": {"eV_against_the_top_on_the_structures_mesh": 0.0, "parting_C1–H2_Å": 1.51, "bonded": "C to 1 Al; H to 1 Al; O to 1 Al"}, "after": {"eV_against_the_top_on_the_structures_mesh": -1.62, "parting_C1–H2_Å": 2.48, "bonded": "C to 1 Al; H to 2 Al and 1 Ti; O to 1 Al"}}, "at_the_top": {"bonds_to_the_slab_Å": {"C1–Al(s)": [2.38], "H2–Al(s)": [1.73], "O5–Al(s)": [2.03]}, "own_bonds_Å": {"C1–H3": 1.1, "C1–H4": 1.1, "C1–O5": 1.47, "O5–H6": 0.98}, "bader_charge_e": -0.86, "bader_charges_e": {"C1": 0.09, "H2": -0.41, "H3": 0.05, "H4": 0.05, "O5": -1.2, "H6": 0.58}, "work_function_eV": {"clean": 4.3, "with_it": 3.88}, "largest_move_of_a_slab_atom_Å": 0.13, "wavenumbers_cm-1": "1349i 66 121 150 255 334 456 623 850 914 1043 1097 1231 1381 1526 2957 3047 3571", "structure_Å": "C1 0.00 0.00 2.15; H2 0.09 -0.83 0.90; H3 -0.59 0.85 2.50; H4 -0.04 -0.84 2.85; O5 1.40 0.41 1.97; H6 1.52 1.35 2.23; Al(s) -0.96 0.20 -0.02; Al(s) 1.95 0.16 0.03"}}, "notes": ["No barrier was sought between the gas and its adsorbed state."], "notes_on_the_results": {"doubts": ["The minimum just after the top lies 0.28 eV below the products apart, so the way back from there is that much higher."]}, "run_times": ["a search for a fragment's poses with the learned potential PET-MAD (90 atoms): 180 s on 16 vCPUs (Intel Xeon).", "a search for a step's saddles with the learned potential PET-MAD (90 atoms): 1,831 s on 16 vCPUs (Intel Xeon).", "rev-vdW-DF2 search for a saddle and its ends in our DFT code, with the learned potential PET-MAD choosing the steps (90 atoms): 772 s on 16 vCPUs (Intel Xeon).", "rev-vdW-DF2 relaxation of a slab in our DFT code (84 atoms): 22 s on 16 vCPUs (AMD EPYC).", "rev-vdW-DF2 single point on a slab in our DFT code, with a search for lower electronic states, 3 runs (84 to 90 atoms): 16 to 228 s each on 16 vCPUs (AMD EPYC).", "r²SCAN+rVV10 single point on a slab in our DFT code, with a search for lower electronic states, 2 runs (84 to 90 atoms): 87 to 102 s each on 16 vCPUs (AMD EPYC).", "optB88-vdW single point on a slab in our DFT code, with a search for lower electronic states, 2 runs (84 to 90 atoms): 23 to 119 s each on 16 vCPUs (AMD EPYC, Intel Xeon).", "RPBE single point on a slab in our DFT code, with a search for lower electronic states, 2 runs (84 to 90 atoms): 21 to 43 s each on 16 vCPUs (AMD EPYC).", "searches for saddles and their ends with a learned potential, and not DFT (90 atoms): 16 s on one shared H100.", "rev-vdW-DF2 force constants of an adsorbate by finite differences in our DFT code (90 atoms): 495 s on 16 vCPUs (AMD EPYC)."]}